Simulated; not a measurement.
{"formula": "FeRh2Ir5", "space_group": "I4/mmm", "property": "Bader charges", "method": {"name": "r²SCAN, with Bader's analysis of the density", "program": "our DFT code", "known_error": "In our tests on over 100 crystals, our DFT code's and VASP's mean charges of an element differed by 0.01 e in the median, and by about 0.3 e at most, in perchlorates, where our DFT code's match a calculation with all the electrons."}, "notes": ["A Bader charge is not an oxidation state: in a salt it's usually smaller, and in an alloy it also counts how the atoms share the space.", "Our own script averages the atoms' charges, and gives any maximum of the density on a bond between two like atoms of a non-metal or metalloid to those atoms.", "Electrons between the atoms, as in an electride, count as an atom's unless the density has a maximum there.", "The values leave out spin–orbit coupling.", "The remaining notes are on the crystal's structure and ground state.", "r²SCAN puts the magnetic metals Cr, Fe and Co too low in energy beside many of their compounds, so one that has been made can seem unstable, most of all where that element is among its competing phases.", "r²SCAN can give a metal moments that are too large, or that the real one lacks, and can choose the wrong order."], "values": {"mean_charges_e": {"Fe": 0.9, "Rh": 0.1, "Ir": -0.22}, "mean_basin_volumes_Å3": {"Fe": 9.0, "Rh": 13.0, "Ir": 15.2}}, "structure": {"cell": {"a": 3.808, "c": 15.296}, "sites": [["Fe", "2a", 0, 0, 0], ["Rh", "4e", 0, 0, 0.2497], ["Ir", "2b", 0, 0, 0.5], ["Ir", "8g", 0, 0.5, 0.1244]], "relaxed_in": "r²SCAN", "starting_structure": "a calculated one from the Alexandria database"}, "ground_state": {"method": "r²SCAN", "program": "our DFT code", "energy_above_hull_meV_per_atom": 22, "magnetic_order": "antiferromagnetic"}, "run_times": {"this_property": ["Our DFT code, r²SCAN single point with Bader charges (16 atoms, 450 k-points, spin-polarised): 75 s on 16 vCPUs (AMD EPYC)."]}}